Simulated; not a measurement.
{"formula": "SrY4Pd5", "space_group": "P4/mmm", "property": "electric field gradients and quadrupole couplings", "method": {"name": "r²SCAN", "program": "dft", "known_error": "In our tests on 74 crystals, 83 quadrupole couplings of various elements lay typically 10% from the measured ones, and within 25% four times in five, though small ones can be far off."}, "caution": "Some of these results are doubtful; see the notes after them.", "structure": {"cell": {"a": 3.529, "c": 17.862}, "sites": [["Sr", "1a", 0, 0, 0], ["Y", "2g", 0, 0, 0.2077], ["Y", "2g", 0, 0, 0.403], ["Pd", "1d", 0.5, 0.5, 0.5], ["Pd", "2h", 0.5, 0.5, 0.1229], ["Pd", "2h", 0.5, 0.5, 0.3075]], "relaxed_in": "r²SCAN", "starting_structure": "a calculated one from the Alexandria database"}, "values": {"sites": null}, "ground_state": {"method": "r²SCAN", "program": "dft", "energy_above_hull_meV_per_atom": 26, "magnetic_order": "none"}, "notes_on_the_results": {"notes": ["The gradients are for atoms at rest. Vzz is the tensor's principal value of largest size, in 10²¹ V/m², and η its asymmetry. C_Q is the size of eQVzz/h, for ¹⁰⁵Pd, which has spin 5/2 and Q = +660 mb (Stone, IAEA, INDC(NDS)-0833, 2021). A site's number counts its element's sites in the structure's order. None is given as a value, since a gradient at Pd didn't settle.", "The gradient at Pd1 didn't settle, since its Vzz of about −0.52 changes by 0.30 on a coarser mesh of k-points.", "At Pd2, Vzz = −2.03 along c and η = 0, so ¹⁰⁵Pd has C_Q = 32.4 MHz and its highest NQR line at 9.72 MHz.", "At Pd3, Vzz = −0.85 along c (towards a neighbouring Pd) and η = 0, so ¹⁰⁵Pd has C_Q = 13.6 MHz and its highest NQR line at 4.07 MHz. A coarser mesh of k-points changes it by 16%.", "By Löwdin's projections, Pd2's d orbitals hold 9.37 electrons, and dxy + dx²−y² − (dxz + dyz)/2 − dz² is −0.01, with z along the axis of Vzz; Pd3's d orbitals hold 9.33 electrons, and dxy + dx²−y² − (dxz + dyz)/2 − dz² is 0.00, with z along the axis of Vzz. These counts move charge from anions to cations, so they compare only between sites with like neighbours, and to about 0.03 electron. A positive imbalance makes Vzz more positive, but uneven p orbitals, which aren't counted, often outweigh it.", "Vzz at other sites: Sr −5.13, Y1 +1.79, Y2 +1.24.", "At another element's site that isn't called unsure, a coarser mesh of k-points may change the gradient by up to a quarter, or by 0.04 × 10²¹ V/m² where it is small."]}, "run_times": {"this_property": ["r²SCAN single point with electric field gradients, 2 runs (10 atoms): 11 s (900 k-points) and 19 s (1,734 k-points) on 16 vCPUs (AMD EPYC).", "r²SCAN single point (10 atoms, 392 k-points): 35 s on 4 vCPUs (AMD EPYC).", "Together these used 10 vCPU-minutes."]}}